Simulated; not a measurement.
{"material": "amorphous Lu₂O₃", "nominal_atomic_percent": {"Lu": 40.0, "O": 60.0}, "how_its_cells_were_made": "The learned potential PET-MAD-S 1.6 cooled 6 melts of about 100 atoms (starting temperature 4000 to 4300 K) at 89 to 95 K/ps, with its pressure corrected to DFT's, to 45% of their starting temperature, and then to 300 K in a few ps. VASP, in r²SCAN+rVV10 without spin, then relaxed each glass's atoms and volume at 0 K. Springs kept the hot anions from pairing. So fast a quench leaves more disorder than a real glass has, and the composition may really crystallise or unmix.", "cells": 6, "density": {"method": "The volume that VASP's r²SCAN+rVV10 gave after the learned potential's quench.", "known_error": "It was 4% from the measured density (root mean square) in 45 oxide glasses and dense films.", "g_per_cm3": 9.27}, "thermal_conductivity": {"method": "Calculated by the harmonic theory of Allen and Feldman, in r²SCAN+rVV10 without spin, by our plane-wave PAW DFT code. That relaxed each cell's atoms again at its volume, to 0.003 eV/Å, and found its force constants by perturbation theory, at 500 eV and Γ. They were interpolated to 4×4×4 wavevectors, with the long-ranged forces of the Born charges. A mode's diffusivity sums its couplings to the others by the heat flux, and we gave that sum's delta function a Gaussian's standard deviation of 0.94 to 0.97 meV, which is four spacings of the lower half of the modes. The modes have Bose–Einstein statistics, and the structure is frozen at every temperature. Anharmonicity, the long free paths of sound waves, any electrons' heat and a film's interfaces are left out.", "known_error": "It usually reads low, and it failed its check on films. For about 55 bulk oxide glasses at room temperature, it gave a median 0.8 of the measured value, and 0.65 to 1.1 for eight in ten. About a quarter of those were measured as diffusivities, which we multiplied by our own heat capacities. For 19 oxide and nitride films the median was 0.8 too, but that range was 0.5 to 1.6, and it predicted the changes between one laboratory's films no better than assuming none. In–Zn and In–Ga–Zn oxides read 0.45 to 0.75, and no oxide of Hf or Zr could be checked. Other temperatures are nearly unchecked, and the cold values can be much lower still, as Si₃N₄'s was at 100 K.", "numerical_tests": "In tests on three to fourteen oxide cells each, other k-points, a higher cutoff or HSE06 moved the value at 300 K by under 2%. Twice the atoms moved Al₂O₃'s by 2%, and SiO₂'s by −1 ± 8%. VASP's force constants, with our own sum, agreed within 3% in two cells.", "cautions": ["Some of these results are doubtful; see the notes after them."], "at_300_k_w_per_m_k": 0.726, "its_standard_error_over_the_cells": 0.01, "by_cell_at_300_k_w_per_m_k": {"1": 0.763, "2": 0.701, "3": 0.723, "4": 0.763, "5": 0.72, "6": 0.683}, "thermal_diffusivity_at_300_k_mm2_per_s": 0.307, "by_temperature_w_per_m_k": {"100 K": 0.406, "150 K": 0.532, "200 K": 0.622, "250 K": 0.683, "300 K": 0.726, "400 K": 0.776, "500 K": 0.803, "600 K": 0.819}, "notes_on_the_results": {"cautions": ["In cell 5, the Bragg reflections are near or over our limit for a glass, so there may be some crystalline order.", "In cell 5, some interpolated modes away from Γ are imaginary, and are left out."]}}, "minimum_thermal_conductivity": {"method": "Cahill and Pohl's formula, for comparison, with the speeds of sound from Voigt's averages of VASP's r²SCAN+rVV10 elastic constants. For those a learned potential proposed how the ions follow a strain.", "known_error": "For about 75 oxides and nitrides, the value at 300 K was a median 1.0 times the measured one, and 0.7 to 1.6 for eight in ten. Such cells' Young's moduli average about a fifth under the measured ones, so the speeds are probably a tenth low.", "longitudinal_and_transverse_speeds_km_per_s": [4.31, 2.27], "at_300_k_w_per_m_k": 0.77, "at_high_temperature_w_per_m_k": 0.84}, "thermodynamics": {"method": "Our harmonic sums over the same r²SCAN+rVV10 modes of our DFT code, at constant volume.", "known_error": "They weren't checked against measurements. They leave out anharmonicity, expansion, the glass transition and the configurational entropy.", "heat_capacity_j_per_g_k": {"100 K": 0.123, "150 K": 0.174, "200 K": 0.211, "250 K": 0.237, "300 K": 0.255, "400 K": 0.277, "500 K": 0.289, "600 K": 0.296}, "vibrational_entropy_at_300_k_j_per_k_and_mole_of_atoms": 24.2, "zero_point_energy_mev_per_atom": 56.4}, "vibrations": {"method": "Our sums over the same harmonic r²SCAN+rVV10 modes and Allen–Feldman diffusivities of our DFT code, with the cells pooled. A participation ratio is 1 where all atoms share a mode's energy equally.", "known_error": "They weren't checked against measurements. In four cells of various glasses, VASP's wavenumbers agreed within about 5 cm⁻¹ (root mean square). So small a cell describes the lowest band poorly, and overstates a localised mode's participation ratio.", "columns": ["per cent of the modes", "their mean diffusivity in mm²/s", "per cent of the conductivity at 300 K", "their mean participation ratio at Γ", "per cent of the infrared intensity at Γ, by the Born charges of every cell"], "by_wavenumber_per_cm": {"0 to 50": [3.0, 0.664, 8.0, 0.23, 0.2], "50 to 100": [12.2, 0.411, 19.8, 0.27, 1.0], "100 to 150": [13.4, 0.362, 18.9, 0.28, 1.6], "150 to 200": [10.3, 0.273, 10.6, 0.3, 3.0], "200 to 250": [6.0, 0.157, 3.4, 0.26, 9.5], "250 to 300": [6.4, 0.243, 5.4, 0.26, 18.5], "300 to 350": [7.6, 0.284, 7.1, 0.28, 21.9], "350 to 400": [8.2, 0.283, 7.2, 0.3, 16.1], "400 to 450": [8.5, 0.262, 6.4, 0.29, 11.1], "450 to 500": [6.9, 0.249, 4.6, 0.29, 6.9], "500 to 550": [5.4, 0.265, 3.4, 0.27, 3.7], "550 to 600": [4.8, 0.269, 2.8, 0.26, 2.5], "600 to 650": [4.2, 0.206, 1.7, 0.2, 2.0], "650 to 700": [2.7, 0.123, 0.6, 0.09, 1.7], "700 to 750": [0.4, 0.042, 0.0, 0.03, 0.4]}}, "dielectric_response": {"method": "Perturbation theory in r²SCAN+rVV10 by our DFT code, on a shifted 2×2×2 mesh, with the ions' part from the harmonic modes at Γ. One soft mode can dominate that part in a cell, so these are medians over every cell.", "known_error": "These weren't themselves checked against measurements. In 356 oxide cells both constants were a median 2% above those of a method in VASP, whose static constant erred by about 25% against measured oxides. That one was 1.6 to 1.8 times too high for five of nine films with much La or Zr, and only 0.4 to 0.6 of the four highest measured constants, those of Nb₂O₅, SrTa₂O₆, LaLuO₃ and a bismuth borate.", "electronic_dielectric_constant": 3.94, "static_dielectric_constant": 16.0, "mean_born_charges_e": {"Lu": 3.56, "O": -2.37}}, "run_times": ["r²SCAN+rVV10 relaxation, perturbation theory with a field and Allen–Feldman sums in our DFT code, 6 runs (100 atoms): 985 to 1,403 s each on 16 vCPUs (AMD EPYC)."]}